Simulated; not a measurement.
{"reaction": "Si(iPr)(NMe2)3 → Si(NMe2)3 + iPr", "what": "Loss of iPr from tris(dimethylamino)(isopropyl)silane as a radical, in the gas", "ligands": {"iPr": "isopropyl", "NMe2": "dimethylamido"}, "about": "Each species is calculated as one uncharged molecule in vacuum, in its lowest form found, whatever its form in a real solid, liquid or vapour. Molecules are chosen to fill series, and some have never been made.", "series": ["Loss of iPr from M(iPr)(NMe2)3 as a radical, in the gas", "Loss of X from Si(NMe2)3X as a radical, in the gas", "Loss of iPr from Si(iPr)Z3 as a radical, in the gas"], "method": {"program": "The DFT code, in Gaussian basis sets, with all electrons and scalar relativity (X2C).", "structures": "Shapes, conformers and spins were searched with the learned potential OrbMol-v2. The lowest few of each spin were then relaxed in PBE0-D3(BJ), which also gave the harmonic vibrations. That used x2c-TZVPPall on C and H, and the energies' basis on other atoms.", "energies": "Single points on those structures, each with a search for lower electronic states, in x2c-TZVPPall (quadruple zeta from K on) with added diffuse functions, and with no counterpoise correction. Open shells are unrestricted, and so is a singlet where that lowers it. Each species has the spin that is lowest in ωB97M-V, which is the main method. ωB97M(2) is a double hybrid.", "CCSD(T)": "On restricted Hartree–Fock orbitals, in x2c-TZVPPall, plus MP2's change on going to x2c-QZVPPall with added diffuse functions. Hf to Hg instead have cc-pwCVTZ-PP and cc-pwCVQZ-PP, with core potentials. The valence is correlated, with any shells just under it, and the rest is frozen. It isn't extrapolated to a complete basis.", "thermal_terms": "An ideal gas at 1 bar, of rigid rotors with PBE0-D3(BJ)'s unscaled harmonic vibrations. The entropy of modes under about 100 cm⁻¹ is damped by Grimme's formula. Only one conformer counts, so entropies and free energies of floppy molecules are rough. All the methods share these terms, and the spin–orbit shift.", "charges_and_bond_orders": "Intrinsic charges and spin populations come from the DFT code's own form of intrinsic atomic orbitals, and bond orders are Wiberg–Mayer indices in similar orbitals.", "spin_orbit_coupling": "Only degenerate radicals' first-order lowering is counted, from their PBE0 orbitals, or for a free atom from the DFT code's built-in PBE atom."}, "check_against_measurements": "On 36 measured main-group bond enthalpies (nearly all to H, halogens or alkyls, and none of them to Ga or In), ωB97M-V is off by a mean of 10 kJ/mol (3.1%), and passes the marks that were set beforehand. Its changes between like molecules are 18% off, and 40 of the 40 clear ones have the right sign. The other methods' mean errors are PBE0-D3(BJ) 4.7% on 39, r²SCAN-D4 5.4% on 39, ωB97M(2) 3.3%, CCSD(T) 3.3% on 38. Cases that the two ωB97M functionals were probably fitted to don't count for those.", "check_of_the_search": "Of 139 random reactions that were searched again, with 2.5 times the effort and other random starts, 0 of 263 species and 2 of 32 saddles came out over 4 kJ/mol lower. The largest fall in a barrier was 41 kJ/mol (13%). The reaction enthalpies moved by a mean of 0.1 kJ/mol (0.04%). That leaves out 1 whose repeat hadn't ended.", "products_less_reactants": {"enthalpy_at_298_K_kJ_per_mol": {"ωB97M-V": 364.0, "PBE0-D3(BJ)": 331.3, "r²SCAN-D4": 311.3, "ωB97M(2)": 362.0, "CCSD(T)": 357.5}, "agreement": "The 5 values agree on its sign. They span 53 kJ/mol, or 14% of ωB97M-V's.", "its_parts_kJ_per_mol": {"ωB97M-V electronic energy": 379.1, "spin–orbit shift": 0.0, "PBE0-D3(BJ) zero-point energy": -20.8, "heating to 298 K": 5.7}, "PBE0-D3(BJ)_entropy_at_298_K_J_per_mol_K": 228, "ωB97M-V_Gibbs_energy_at_1_bar_kJ_per_mol": {"298 K": 296, "500 K": 251, "700 K": 206}, "D3(BJ)_dispersion's_part_of_PBE0's_value_kJ_per_mol": 28.8}, "the_broken_bond_in_PBE0-D3(BJ)": {"ligand": "iPr", "distances_Å": {"Si–C": 1.888}, "bond_order": 0.81, "relaxed_force_constant_N_per_m": 266, "ligand's_intrinsic_charge_e": -0.29, "ligand's_Bader_charge_e": -0.7, "electronic_energy_to_part_the_unrelaxed_fragments_kJ_per_mol": 396, "their_relaxation_afterwards_kJ_per_mol": {"the rest": -9, "the ligand": -41}}, "ceilings_on_the_rate": {"method": "A rough ceiling, as no path was searched: the equilibrium constant, times the rate at which the two products would rejoin if every collision of hard spheres 5 Å across did so, and at most kT/h. A barrier to rejoining, a change of spin or the need to line up makes the real rate lower, perhaps by powers of ten. It's the forward rate alone, in the high-pressure limit, so a small molecule at a reactor's pressure can be far slower, and a surface far faster. The rates aren't checked against measurements, and an error of 10 kJ/mol changes one 8-fold at 300 °C. The methods share their entropies, whose error can be tenfold too, and isn't in the spread.", "200 °C": {"log10_of_the_rate_per_s": {"ωB97M-V": -18.5, "PBE0-D3(BJ)": -14.9, "r²SCAN-D4": -12.7, "ωB97M(2)": -18.3, "CCSD(T)": -17.8}, "spread_across_methods_in_powers_of_ten": 5.8, "in_ωB97M-V": {"set_by": "the products' parting", "ΔH_kJ_per_mol": 364, "log10_of_the_prefactor_of_exp(−ΔH/RT)_per_s": 21.6}}, "300 °C": {"log10_of_the_rate_per_s": {"ωB97M-V": -11.6, "PBE0-D3(BJ)": -8.6, "r²SCAN-D4": -6.8, "ωB97M(2)": -11.4, "CCSD(T)": -11.0}, "spread_across_methods_in_powers_of_ten": 4.8, "in_ωB97M-V": {"set_by": "the products' parting", "ΔH_kJ_per_mol": 363, "log10_of_the_prefactor_of_exp(−ΔH/RT)_per_s": 21.5}}, "400 °C": {"log10_of_the_rate_per_s": {"ωB97M-V": -6.7, "PBE0-D3(BJ)": -4.2, "r²SCAN-D4": -2.6, "ωB97M(2)": -6.6, "CCSD(T)": -6.2}, "spread_across_methods_in_powers_of_ten": 4.1, "in_ωB97M-V": {"set_by": "the products' parting", "ΔH_kJ_per_mol": 362, "log10_of_the_prefactor_of_exp(−ΔH/RT)_per_s": 21.4}}}, "species": [{"species": "Si(iPr)(NMe2)3", "name": "tris(dimethylamino)(isopropyl)silane", "formula": "C9H25N3Si", "spin": "singlet", "starts_relaxed": {"by the learned potential": 32, "by DFT, until clearly higher": 2}, "in_PBE0-D3(BJ)": {"bonds_to_the_centre": [{"ligand": "iPr", "count": 1, "distances_Å": {"Si–C": 1.888}, "bond_order": 0.81, "relaxed_force_constant_N_per_m": 266, "ligand's_intrinsic_charge_e": -0.29}, {"ligand": "NMe2", "count": 3, "distances_Å": {"Si–N": 1.73}, "bond_order": 0.81, "relaxed_force_constant_N_per_m": 378, "ligand's_intrinsic_charge_e": -0.37}], "angles_degrees": {"C–Si–N": [108, 113], "N–Si–N": [105, 116]}, "centre's_charge_e": {"intrinsic": 1.39, "Bader": 3.06}, "dipole_moment_D": 0.46, "highest_filled_level_eV": -5.72, "orbital_gap_eV": 5.46, "zero_point_energy_kJ_per_mol": 901.9, "entropy_at_298_K_J_per_mol_K": 568, "strongest_harmonic_infrared_bands_[cm⁻¹,km/mol]": [[1019, 351], [1239, 193], [2971, 208], [2977, 392], [3010, 307]], "atoms_Å": "Si 0.000 0.000 0.000; C -2.768 0.186 -0.452; C -1.666 -0.853 -0.242; C -1.999 -1.717 0.975; H -3.741 -0.298 -0.579; H -2.845 0.846 0.415; H -2.589 0.816 -1.325; H -1.635 -1.503 -1.124; H -2.057 -1.103 1.878; H -2.970 -2.206 0.852; H -1.253 -2.491 1.157; C 1.161 -2.508 -0.313; N 1.194 -1.212 0.314; C 2.526 -0.843 0.724; H 1.814 -2.561 -1.197; H 1.495 -3.288 0.383; H 0.151 -2.765 -0.634; H 3.232 -0.830 -0.120; H 2.918 -1.551 1.466; H 2.527 0.150 1.176; C -0.127 0.680 -2.694; N 0.291 1.027 -1.361; C 1.397 1.953 -1.362; H -0.474 1.567 -3.240; H 0.690 0.236 -3.284; H -0.947 -0.037 -2.676; H 2.270 1.555 -1.900; H 1.118 2.897 -1.849; H 1.707 2.182 -0.343; C 0.268 0.563 2.713; N 0.033 1.040 1.374; C -0.471 2.389 1.347; H -0.642 0.614 3.327; H 1.034 1.165 3.220; H 0.605 -0.473 2.696; H -1.400 2.487 1.927; H 0.254 3.093 1.780; H -0.678 2.700 0.324"}}, {"species": "Si(NMe2)3", "name": "tris(dimethylamido)silicon", "formula": "C6H18N3Si", "spin": "doublet", "⟨S²⟩_in_ωB97M-V": 0.752, "starts_relaxed": {"by the learned potential": 32, "by DFT, until clearly higher": 1}, "in_PBE0-D3(BJ)": {"bonds_to_the_centre": [{"ligand": "NMe2", "count": 3, "distances_Å": {"Si–N": 1.728}, "bond_order": 0.89, "relaxed_force_constant_N_per_m": 370, "ligand's_intrinsic_charge_e": -0.33}], "angles_degrees": {"N–Si–N": [108, 110]}, "centre's_charge_e": {"intrinsic": 1.02, "Bader": 2.32}, "centre's_intrinsic_spin_population": 0.68, "dipole_moment_D": 0.96, "highest_filled_level_eV": -4.45, "orbital_gap_eV": 3.3, "zero_point_energy_kJ_per_mol": 650.1, "entropy_at_298_K_J_per_mol_K": 510, "strongest_harmonic_infrared_bands_[cm⁻¹,km/mol]": [[1016, 439], [1243, 182], [1325, 171], [2982, 630], [3016, 274]], "atoms_Å": "Si 0.000 0.000 0.000; C -2.294 -1.256 -1.024; N -1.234 -1.208 -0.052; C -1.082 -2.426 0.703; H -3.261 -1.434 -0.537; H -2.355 -0.309 -1.560; H -2.146 -2.060 -1.758; H -0.238 -2.343 1.391; H -0.901 -3.293 0.054; H -1.980 -2.638 1.297; C 0.064 0.941 -2.590; N -0.280 1.191 -1.214; C -0.769 2.521 -0.964; H -0.813 1.019 -3.247; H 0.477 -0.064 -2.700; H 0.816 1.653 -2.955; H -0.973 2.652 0.098; H -1.700 2.715 -1.516; H -0.042 3.284 -1.272; C 1.098 1.516 2.009; N -0.021 0.727 1.562; C -1.047 0.552 2.556; H 1.855 1.578 1.225; H 1.572 1.080 2.899; H 0.791 2.539 2.265; H -0.662 0.051 3.454; H -1.862 -0.047 2.151; H -1.459 1.520 2.874"}}, {"species": "iPr", "name": "isopropyl radical", "formula": "C3H7", "smiles": "C[CH]C", "spin": "doublet", "⟨S²⟩_in_ωB97M-V": 0.754}], "run_times": ["search over shapes, conformers and spins, with the learned potential OrbMol-v2, 3 runs (10 to 38 atoms): 12 to 354 s each on 4 vCPUs (AMD EPYC, Intel Xeon).", "PBE0-D3(BJ) relaxations and vibrations, in the DFT code, 2 runs (28 to 38 atoms): 95 to 370 s each on 16 vCPUs (AMD EPYC).", "single points in four functionals, with PBE0's charges and bond orders, in the DFT code, 2 runs (28 to 38 atoms): 55 to 181 s each on 16 vCPUs (AMD EPYC).", "PBE0-D3(BJ) relaxations and vibrations, in the DFT code (10 atoms): 15 s on 4 vCPUs (AMD EPYC).", "single points in four functionals, with PBE0's charges and bond orders, in the DFT code (10 atoms): 28 s on 4 vCPUs (AMD EPYC).", "CCSD(T) in a triple-zeta basis, and MP2 in a quadruple-zeta one, in the DFT code, 2 runs (28 to 38 atoms): 60 to 83 s each on one H200.", "CCSD(T) in a triple-zeta basis, and MP2 in a quadruple-zeta one, in the DFT code (10 atoms): 24 s on 8 vCPUs (AMD EPYC).", "PBE0-D3(BJ) single points of the two unrelaxed fragments, in the DFT code (28 atoms): 11 s on 8 vCPUs (AMD EPYC)."]}